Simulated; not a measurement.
{"formula": "LiCr5Se8", "space_group": "Cm", "property": "effective masses", "method": {"name": "r²SCAN without spin–orbit coupling or phonons, as the bare bands' conductivity masses, averaged over each edge's carriers at 300 K", "program": "The DFT code and BoltzTraP2 26.3.1", "known_error": "We have no test on magnets, whose masses depend strongly on the functional."}, "notes": ["A carrier's mass is the harmonic mean over directions.", "The distance to the next band is the least at one k-point, among the states within 0.1 eV of the edge.", "A density-of-states mass is that of one band with both spins which would hold as many carriers.", "The moments are held in their order, which a real crystal may have lost at 300 K. Another order, even of nearly the same energy, can halve or double a heavy mass.", "Coordinates of k are in the reciprocal axes of the conventional cell.", "The remaining notes are on the crystal's structure and ground state.", "r²SCAN can choose the wrong magnetic order, or give one to a crystal that really has none."], "caution": "Some of these results are doubtful; see the notes after them.", "structure": {"cell": {"a": 19.112, "b": 3.648, "c": 9.212, "beta": 105.38}, "sites": [["Li", "2a", 0, 0, 0], ["Cr", "2a", 0.0394, 0, 0.3369], ["Cr", "2a", 0.0847, 0, 0.6882], ["Cr", "2a", 0.3781, 0, 0.3548], ["Cr", "2a", 0.6764, 0, 0.0186], ["Cr", "2a", 0.7226, 0, 0.3786], ["Se", "2a", 0.1408, 0, 0.197], ["Se", "2a", 0.2081, 0, 0.864], ["Se", "2a", 0.2954, 0, 0.5262], ["Se", "2a", 0.465, 0, 0.1817], ["Se", "2a", 0.5508, 0, 0.843], ["Se", "2a", 0.6194, 0, 0.5142], ["Se", "2a", 0.8025, 0, 0.2032], ["Se", "2a", 0.9559, 0, 0.5034]], "relaxed_in": "r²SCAN", "starting_structure": "a calculated one from the Alexandria database"}, "values": {"electron_mass_mₑ": 1.8, "electron_masses_by_direction_mₑ": {"at 23° from [101]": 1.2, "along b": 1.5, "at 16° from [10−1]": 5.2}, "electron_density_of_states_mass_mₑ": 2.8, "effective_density_of_conduction_states_at_300_K_per_cm3": 1.2e+20, "conduction_bottom_at": "near k = (0.09, 0.38, 0.46)", "distance_to_the_next_conduction_band_of_its_spin_eV": 0.09, "distance_to_the_conduction_bottom_of_the_other_spin_eV": 0.59, "hole_mass_mₑ": 2.9, "hole_masses_by_direction_mₑ": {"along b": 1.8, "at 11° from [10−1]": 2.7, "at 28° from [101]": 8.3}, "hole_density_of_states_mass_mₑ": 4.4, "effective_density_of_valence_states_at_300_K_per_cm3": 2.3e+20, "valence_top_at": "near k = (0.55, 0, 0.27)", "distance_to_the_next_valence_band_of_its_spin_eV": 0.0, "distance_to_the_valence_top_of_the_other_spin_eV": 0.17}, "ground_state": {"method": "r²SCAN", "program": "dft", "energy_above_hull_meV_per_atom": 25, "magnetic_order": "ferromagnetic", "kind_of_order_is_decided_in_this_method": false}, "notes_on_the_results": {"notes": ["HSE06 puts the valence top at Γ, so the holes' masses may differ from these.", "The remaining notes are on the crystal's structure and ground state.", "The magnetic order is undecided, since the lowest states are too close to rank with confidence.", "The gap depends on the order: in r²SCAN and on the same k-points, another state, with opposed spins and no net moment, has a gap that is 0.28 eV wider.", "Without a U, the gap in r²SCAN of a compound with moments on an open d shell can be several times too narrow."]}, "run_times": {"this_property": ["r²SCAN single point with band energies, 7 runs (14 atoms, 144 k-points, spin-polarised): from 25 s (bands at 2 k-points) to 4.0 min (bands at 320 k-points) on 16 vCPUs (Intel Xeon), summing to 13 min.", "BoltzTraP2, band interpolation and Boltzmann transport (14 atoms, 10 bands, 712 irreducible k-points): 26 s on 4 vCPUs (AMD EPYC).", "Together these used 3.4 vCPU-hours."]}}